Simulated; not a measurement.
{"formula": "In2HfTeO8", "space_group": "Cmmm", "property": "large polarons", "method": {"name": "r²SCAN, by Fröhlich's model and Feynman's solution of it, from the band masses, the Born charges and the vibrations at Γ", "program": "dft", "known_error": "In our tests on six simple semiconductors and halides, the electrons' coupling lay within 20% of the value that follows from measurements in five (listed by Devreese, arXiv:cond-mat/0004497) and was half of it in CuCl (whose measured phonon we took from memory), and holes, edges of d or f bands and compounds of Pb, Bi or Po weren't tested."}, "notes": ["Spin–orbit coupling is left out. Where an edge is made of the levels of In or Hf or Te, other than s levels, it can change that carrier's mass severalfold, and the other values change with the mass.", "Masses are in electron masses, at the polar phonons' energy from each band edge, and α is the Fröhlich coupling. The model leaves out short-range forces, which can trap a carrier whatever its α.", "Here k is in the reciprocal vectors of the cell that is given.", "The remaining notes are on the crystal's structure and ground state.", "The gap of an oxide of Zn, Cd, In or tetravalent Sn in r²SCAN is often half the real one."], "structure": {"cell": {"a": 6.725, "b": 6.937, "c": 6.439}, "sites": [["In", "4k", 0, 0, 0.2502], ["Hf", "2b", 0.5, 0, 0], ["Te", "2c", 0.5, 0, 0.5], ["O", "4g", 0.2008, 0, 0], ["O", "4h", 0.2139, 0, 0.5], ["O", "8n", 0, 0.3179, 0.2703]], "relaxed_in": "r²SCAN", "starting_structure": "a calculated one from the Alexandria database"}, "values": {"electron_frohlich_coupling": 1.86, "electron_polaron_binding_meV": 103, "electron_polaron_mass_m_e": 0.49, "hole_frohlich_coupling": null, "hole_polaron_binding_meV": null, "hole_polaron_mass_m_e": null, "mean_longitudinal_polar_phonon_meV": 54}, "ground_state": {"method": "r²SCAN", "program": "dft", "energy_above_hull_meV_per_atom": 78, "magnetic_order": "none"}, "notes_on_the_results": {"notes": ["ε∞ is 4.19 and ε₀ is 19.5, and 1/ε∞ − 1/ε₀, as a mean over directions, is 0.185. The longitudinal polar modes that screen most lie between 15 and 94 meV. One mean stands for them only roughly.", "Electrons, at Γ: the conductivity mass is 0.34, and α uses ⟨√m⟩² = 0.35. Summed over the polar modes, α is 1.86, and with a mean phonon of 54 meV the length √(ħ/2mω) is 14.3 Å. The polaron is bound by 103 meV, and its mass is 0.49.", "Holes, at Γ: the conductivity mass is 2.0, and α uses ⟨√m⟩² = 2.0. Summed over the polar modes, α is 4.46, and with a mean phonon of 54 meV the length √(ħ/2mω) is 5.9 Å. The polaron is bound by 258 meV, and its mass is 6.0. So heavy a carrier, with so short a length, may really be a small polaron, which this model doesn't describe. None of these numbers for the holes counts as a value, since in r²SCAN another valley at a point near k = (0, 0.44, 0.5), or a flat stretch of the band, lies within 0.05 eV of their edge, and the model leaves that out."]}, "run_times": {"this_property": ["r²SCAN DFPT Γ-point phonons, permittivity and Born charges with their ground state (12 atoms, 96 k-points, further k-points of its own for the field's response): 57 s on 16 vCPUs (Intel Xeon).", "r²SCAN single point with band energies, 4 runs (12 atoms, 72 k-points): from 9 s (bands at 12 k-points) to 18 s (bands at 50 k-points) on 4 vCPUs (Intel Xeon), summing to 61 s.", "Together these used 19 vCPU-minutes."]}}